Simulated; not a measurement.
{"property": "how strain changes a hop's barrier", "host": "zinc-blende BN", "formula": "BN", "defect": "an interstitial Au", "symbol": "Au_i", "method": "Plane-wave PAW DFT, in a supercell of 256 sites with one k-point away from Γ, Gaussian smearing of 0.01 eV and no symmetry, at 0 K and without vibrations, dispersion or spin–orbit coupling. The starts are the lowest form and the highest saddle of the lowest path for long-range travel that a search with elastic bands had found in r²SCAN, without strain and with an older build. r²SCAN relaxed the atoms to 0.005 eV/Å without strain, and to 0.01 at each strain of the series. The saddle, to twice those forces, came from a minimum-mode search that tested its curvature and order once but not its ends, and was mostly followed by relaxations across that mode and our own Newton steps along it. HSE06 and PBEsol each moved the atoms again, without strain. Each method has its own lattice and elastic constants, and its cutoff's middle is 570 eV in r²SCAN, 510 eV in HSE06 and 510 eV in PBEsol. Each relaxed cell was searched for lower electronic states. A strained one starts from the unstrained structure and magnetic order, so another form may come lower under strain. Dipoles come from the stress less the perfect supercell's, averaged over the defect's own symmetry. Charged formation energies have Kumagai and Oba's correction, with r²SCAN's static permittivity and its slope in the strain. Their dipoles take the band edge's own slope, in place of the program's estimated offset. A barrier is a plain difference of energies.", "known_error": "This kind missed its check against measurements. The main methods missed five measured migration volumes, all small, by 93% of their mean size on average. Only one was in a host with a gap, germanium, where r²SCAN has the right sign but over twice the size. No saddle's anisotropy was checked. A migration volume can depend on the supercell's size, mostly in oxides and Ge. In r²SCAN a larger supercell changed 13 of 77 migration volumes by over 10% and 0.5 Å³, with a median of 19% among those. Ten of them were among the 32 in oxides, and two among the five in Ge.", "definitions": "Strain and stress are positive in tension. The conventional cell's a lies along x and its b in the plane of x and y, and tensors are listed as xx, yy, zz, yz, xz and xy. The elastic dipole is minus the formation energy's slope in the strain, with the atoms' chemical potentials fixed. The relaxation volume is that energy's slope in the pressure, where 1 Å³ is 6.24 meV/GPa. It's the crystal's change of volume at a fixed number of sites. An atom's listed neighbours are only its nearest, and may leave out bonds that are over about a tenth longer. A charged defect's values depend on where its electrons go, and have the Fermi level tied to the valence band's top unless they name the conduction band. Where a strain splits either edge, dipoles and slopes take its mean. The barrier is the saddle's energy over the lowest form's, which needn't lie beside it, and leaves out the defect's formation. The migration dipole is the saddle's less the mean over the lowest form's orientations, and a positive migration volume means that pressure raises the barrier. Under biaxial strain the crystal is a film on the named plane with a free face, and under uniaxial stress a bar along the named direction with free sides, both by linear elasticity. Slopes are for the printed orientation under each equivalent plane or direction. The series takes at each sign the one that lowers the energy most, as if the defect could turn, and does so for the form and the saddle separately, so it gives the easiest copy of this hop, which needn't be enough for long-range travel. The barrier's slopes hold only while a strain splits the lowest form's orientations by less than kT.", "notes": ["In its lowest form the added Au has taken a site of N, and the lattice nearby has made room for the N that it ousted.", "This charge needn't be the stable one at a given Fermi level."], "host_crystal": {"space_group": "F-43m", "a_b_c_Å": {"r²SCAN": [3.61, 3.61, 3.61], "HSE06": [3.596, 3.596, 3.596], "PBEsol": [3.606, 3.606, 3.606]}, "volume_per_atom_Å3": {"r²SCAN": 5.88, "HSE06": 5.81, "PBEsol": 5.86}, "bulk_modulus_GPa": {"r²SCAN": 390, "HSE06": 404, "PBEsol": 386}, "elastic_constants_in_r²SCAN_GPa": {"C11": 823, "C12": 174, "C44": 467}, "band_gap_eV": {"r²SCAN": 5.0, "HSE06": 5.8, "PBEsol": 4.29}, "gap_under_pressure_meV_per_GPa": {"r²SCAN": 3.3, "HSE06": 3.3, "PBEsol": 2.7}}, "lowest_form": {"charge": 1, "net_spin_μB": 0, "structure_in_r²SCAN": {"point_group_within_0.04_Å": "m", "in_words": "One Au has 4 B at 1.96 to 2.01 Å and 1 N at 2.15 Å, and lies 0.25 Å from a site of N, which in the perfect crystal has 4 neighbours at a mean 1.56 Å. One N lies between the sites, with 1 N at 1.32 Å and 2 B at 1.36 to 1.37 Å. One N has 1 N at 1.32 Å and 2 B at 1.46 Å, and lies 0.62 Å from a site of N, which in the perfect crystal has 4 neighbours at a mean 1.56 Å. A site of B, which in the perfect crystal has 4 neighbours at a mean 1.56 Å, is empty, with 1 Au at 1.33 Å and 3 N at 1.70 to 1.78 Å from its middle. In all, the count of empty sites is 1, and that of guests and atoms off their own sites 4. The host's other largest moves are B by 0.35 Å, B by 0.35 Å and B by 0.31 Å.", "nearest_atoms_Å": ["B 0.98 -0.01 -0.01", "N 0.16 -0.79 -0.79", "N -1.08 -0.46 -0.46", "Au -0.45 0.99 0.99", "B 0.60 -1.70 -1.70", "B -1.62 -1.55 0.33", "B -1.62 0.33 -1.55", "N 1.43 1.22 -0.67", "N 1.43 -0.67 1.22", "B 0.51 2.20 2.20", "B -1.64 2.26 0.08", "B -1.64 0.08 2.26"]}, "Bader_charges_and_volumes_in_r²SCAN": "Au -0.57 e and 15.0 Å³; N -1.61 e and 7.8 Å³; N -1.39 e and 7.5 Å³; the perfect host's B +2.26 e and 1.5 Å³; the perfect host's N -2.26 e and 10.3 Å³", "elastic_dipole_eV": {"r²SCAN": [77.6, 51.5, 51.5, 4.3, -9.1, -9.1], "HSE06": [77.2, 51.8, 51.8, 5.2, -9.4, -9.4], "PBEsol": [73.9, 49.8, 49.8, 4.7, -8.6, -8.6]}, "relaxation_volume_Å3": {"r²SCAN": 24.7, "HSE06": 23.9, "PBEsol": 24.0}, "relaxation_volume_with_the_Fermi_level_at_the_conduction_band_Å3": {"r²SCAN": 25.2, "HSE06": 24.4, "PBEsol": 24.4}}, "saddle": {"charge": 1, "net_spin_μB": 0, "structure_in_r²SCAN": {"point_group_within_0.04_Å": "1", "in_words": "One Au lies between the sites, with 3 B at 1.84 to 2.06 Å, 3 N at 1.84 to 2.00 Å and 1 B at 2.32 Å. One N has 3 B at 1.42 to 1.60 Å and 1 Au at 1.84 Å, and lies 0.64 Å from a site of N, which in the perfect crystal has 4 neighbours at a mean 1.56 Å. The host's other largest moves are B by 0.58 Å, B by 0.55 Å, N by 0.38 Å and N by 0.38 Å.", "nearest_atoms_Å": ["N -0.80 -0.44 0.10", "Au 0.80 0.44 -0.10", "B -1.40 -1.05 1.23", "B 0.21 -1.36 -0.53", "B -1.40 0.80 -0.73", "B 0.68 1.06 1.63", "N 1.61 2.13 0.21", "N 1.70 0.12 -1.85", "B 2.65 0.87 -0.91"]}, "Bader_charges_and_volumes_in_r²SCAN": "Au +0.08 e and 12.2 Å³; N -1.97 e and 8.7 Å³", "elastic_dipole_eV": {"r²SCAN": [64.2, 66.7, 69.5, -0.6, -7.2, 26.0], "HSE06": [65.2, 66.2, 68.8, -1.7, -6.8, 27.7], "PBEsol": [62.4, 63.6, 66.2, -2.1, -6.5, 26.2]}, "relaxation_volume_Å3": {"r²SCAN": 27.4, "HSE06": 26.5, "PBEsol": 26.6}, "relaxation_volume_with_the_Fermi_level_at_the_conduction_band_Å3": {"r²SCAN": 27.9, "HSE06": 27.0, "PBEsol": 27.0}}, "hop": {"largest_moves_between_its_ends": "Au by (0.5, -0.5, -0.5) Å", "barrier_eV": {"r²SCAN": 3.82, "HSE06": 3.76, "PBEsol": 3.67}, "migration_dipole_eV": {"r²SCAN": [4.0, 6.5, 9.3, -0.6, -7.2, 26.0], "HSE06": [4.9, 5.9, 8.5, -1.7, -6.8, 27.7], "PBEsol": [4.6, 5.7, 8.3, -2.1, -6.5, 26.2]}, "migration_volume_Å3": {"r²SCAN": 2.7, "HSE06": 2.5, "PBEsol": 2.6}, "slopes_of_the_barrier": {"meV_per_%_of_biaxial_strain": {"(0 0 1)": {"r²SCAN": -65, "HSE06": -71, "PBEsol": -64}, "(0 1 0)": {"r²SCAN": -105, "HSE06": -108, "PBEsol": -103}, "(1 0 0)": {"r²SCAN": -140, "HSE06": -122, "PBEsol": -119}}, "meV_per_%_of_strain_under_uniaxial_stress": {"[1 1 0]": {"r²SCAN": -291, "HSE06": -311, "PBEsol": -291}, "[1 -1 0]": {"r²SCAN": 225, "HSE06": 239, "PBEsol": 226}, "[1 0 -1]": {"r²SCAN": -125, "HSE06": -122, "PBEsol": -116}, "[0 1 1]": {"r²SCAN": -65, "HSE06": -45, "PBEsol": -40}, "[0 1 -1]": {"r²SCAN": -77, "HSE06": -78, "PBEsol": -81}, "[1 0 1]": {"r²SCAN": 19, "HSE06": 13, "PBEsol": 12}}}, "classical_rates_with_an_assumed_prefactor_of_1e13_per_s": {"at_400_°C": {"log10_of_hops_per_s": {"r²SCAN": -15.6, "HSE06": -15.2, "PBEsol": -14.4}, "factor_at_1_GPa_of_pressure": {"r²SCAN": 0.75, "HSE06": 0.76, "PBEsol": 0.76}, "range_of_the_methods_in_decades": 1.1}}}, "agreement_of_the_methods": "Each of the defect's volumes and slopes has 3 methods. Of the 14 that aren't close to zero, they agree on every sign, and their range is a median 6% of the largest size.", "series_in_r²SCAN": {"hydrostatic_pressure": {"volume_change_%": [-1.5, 0.0, 1.5], "pressure_GPa": [6.04, 0.0, -5.69], "lowest_form": {"mean_distance_from_Au_to_its_4_nearest_B_Å": [1.968, 1.977, 1.985]}, "saddle": {"mean_distance_from_Au_to_its_2_nearest_B_Å": [1.881, 1.89, 1.901]}, "barrier_eV": [3.918, 3.818, 3.721]}, "biaxial_strain_on_(0 0 1)_unless_another_is_named": {"strain_%": [-2.0, -1.0, 0.0, 1.0, 2.0], "stress_GPa": [-19.91, -9.59, 0.0, 8.9, 17.17], "volume_change_per_unit_strain": 1.58, "lowest_form": {"plane": ["(1 0 0)", "(1 0 0)", null, "(0 0 1)", "(0 0 1)"], "mean_distance_from_Au_to_its_4_nearest_B_Å": [1.959, 1.968, 1.977, 1.986, 1.995]}, "saddle": {"plane": ["(0 0 1)", "(0 0 1)", null, "(1 0 0)", "(1 0 0)"], "mean_distance_from_Au_to_its_2_nearest_B_Å": [1.885, 1.888, 1.89, 1.916, 1.941]}, "barrier_eV": [4.479, 4.139, 3.818, 3.788, 3.734]}, "uniaxial_stress_along_[1 1 0]_unless_another_is_named": {"strain_%": [-1.0, 0.0, 1.0], "stress_GPa": [-9.6, 0.0, 8.99], "volume_change_per_unit_strain": 0.79, "lowest_form": {"direction": ["[0 1 -1]", null, "[1 -1 0]"], "mean_distance_from_Au_to_its_4_nearest_B_Å": [1.973, 1.977, 1.982]}, "saddle": {"direction": ["[1 -1 0]", null, "[1 1 0]"], "mean_distance_from_Au_to_its_2_nearest_B_Å": [1.883, 1.89, 1.887]}, "barrier_eV": [3.754, 3.818, 3.669]}}, "run_times": ["r²SCAN relaxation and search for lower states of the perfect supercell, in the DFT code (256 atoms): 100 s on 8 vCPUs (AMD EPYC).", "r²SCAN relaxation and search for lower states, in the DFT code (257 atoms): 222 s on 8 vCPUs (AMD EPYC 9755).", "r²SCAN relaxations and searches for lower states under strain of the perfect supercell, in the DFT code, 6 runs (256 atoms): 153 to 431 s each on 8 vCPUs (AMD EPYC).", "r²SCAN relaxations and searches for lower states under strain, in the DFT code (257 atoms): 1,725 s on 8 vCPUs (AMD EPYC 9755).", "r²SCAN saddle search and search for lower states, in the DFT code (257 atoms): 823 s on 8 vCPUs (AMD EPYC 9755).", "r²SCAN saddle searches and searches for lower states under strain, in the DFT code (257 atoms): 2,151 s on 8 vCPUs (AMD EPYC 9755).", "HSE06 relaxation and search for lower states of the perfect supercell, in the DFT code (256 atoms): 29 s on one H200.", "HSE06 relaxation and search for lower states, in the DFT code (257 atoms): 32 s on one H100.", "HSE06 saddle search and search for lower states, in the DFT code (257 atoms): 39 s on one H100.", "PBEsol relaxation and search for lower states of the perfect supercell, in the DFT code (256 atoms): 63 s on 8 vCPUs (AMD EPYC).", "PBEsol relaxation and search for lower states, in the DFT code (257 atoms): 104 s on 8 vCPUs (AMD EPYC 9755).", "PBEsol saddle search and search for lower states, in the DFT code (257 atoms): 143 s on 8 vCPUs (AMD EPYC 9755)."]}